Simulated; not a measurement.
{"formula": "Ag2HgGeSe2S2", "space_group": "C2", "property": "spin–orbit splittings at the band edges", "method": {"name": "r²SCAN with spin–orbit coupling", "program": "dft", "known_error": "In our tests on 11 semiconductors with no atom heavier than tellurium, r²SCAN's split-off energies were typically 5% under the measured ones (in Carrier and Wei, arXiv:cond-mat/0403409), while its gaps are usually too narrow, and its spin splittings have had only one test against measurement (Sakano et al., arXiv:1205.3005)."}, "notes": ["The bands, and so the gap, were made self-consistent with spin–orbit coupling, with no atom moved.", "Coordinates of k are in the reciprocal axes of the conventional cell.", "The remaining notes are on the crystal's structure and ground state.", "r²SCAN+rVV10 puts Cu's and Ag's filled d levels too high, so such a compound's gap is typically 0.6 to 1.1 eV too narrow, and can close."], "caution": "Some of these results are doubtful; see the notes after them.", "values": {"r²SCAN_gap_without_the_coupling_eV": 0.54, "r²SCAN_gap_with_the_coupling_eV": 0.52, "valence_top_at": "near k = (0, 0, 0.01)", "conduction_bottom_at": "Γ", "valence_spin_splitting_meV": 22, "valence_spin_splitting_coefficient_α_eV_Å": 0.9, "conduction_spin_splitting_meV": 0, "conduction_spin_splitting_coefficient_α_eV_Å": 0.27}, "structure": {"cell": {"a": 12.978, "b": 5.687, "c": 5.764, "beta": 115.45}, "sites": [["Ag", "4c", 0.2427, 0, 0.2915], ["Hg", "2a", 0, 0.3998, 0], ["Ge", "2b", 0, 0.9313, 0.5], ["Se", "4c", 0.1313, 0.1796, 0.829], ["S", "4c", 0.1072, 0.7241, 0.3598]], "relaxed_in": "r²SCAN+rVV10", "starting_structure": "a calculated one from the Open Quantum Materials Database"}, "ground_state": {"method": "r²SCAN+rVV10", "program": "dft", "energy_above_hull_meV_per_atom": 21, "magnetic_order": "none"}, "notes_on_the_results": {"notes": ["r²SCAN's gap with the coupling, 0.52 eV, is well under HSE06's with spin–orbit coupling, 1.04, which can make the spin splittings many times too large.", "Without the coupling, neither edge is a threefold level that lies clear of the other bands, so no split-off energy is given.", "Spins at the valence edge: the band's two branches lie 22 meV apart. The edge lies 0.013 Å⁻¹ from Γ, where time reversal makes them meet, and 6.8 meV higher than the band there. Near Γ they part by 2αk, with a linear coefficient α of 0.90 eV Å roughly along [1 0 3] and next to nothing across it. The spins keep mostly to one axis, along [2 0 −3]. Their component along it makes up 100% of their squared length, with each direction of k weighted by its splitting squared. Rashba's pattern makes up 43% of the spins' squared length, with the same weights.", "Spins at the conduction edge: the band's two branches lie within 1 meV of each other. Near Γ they part by 2αk, with a linear coefficient α of 0.27 eV Å roughly along [1 0 2] and 0.09 across it. The spins mix Rashba's pattern with a radial one. Their component along any one axis makes up at most 83% of their squared length, with each direction of k weighted by its splitting squared. Rashba's pattern makes up 71% of the spins' squared length, with the same weights.", "The remaining notes are on the crystal's structure and ground state.", "The crystal's relaxation moved far from the starting structure."]}, "run_times": {"this_property": ["r²SCAN single point, 2 runs (8 atoms): 12 s (48 k-points) and 25 s (200 k-points) on 4 vCPUs (AMD EPYC).", "r²SCAN single point with band energies (8 atoms, 128 k-points, bands at 172 k-points): 16 s on 16 vCPUs (AMD EPYC).", "r²SCAN single point with band energies (8 atoms, 128 k-points, bands at 5 k-points): 17 s on 4 vCPUs (AMD EPYC).", "r²SCAN+SOC single point with band energies (8 atoms, 75 k-points, with a search for the band edges over many further k-points): 29 s on 16 vCPUs (AMD EPYC).", "Together these used 16 vCPU-minutes."]}}